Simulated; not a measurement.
{"material": "amorphous Ge₃₃As₆Te₆₁", "family": "chalcogenide glasses", "design": {"Ge": 33, "As": 6, "Sb": 0, "Si": 0, "Ga": 0, "chalcogens": {"Te": 100}}, "nominal_atomic_percent": {"Ge": 33, "As": 6, "Te": 61.0}, "method": "A learned potential (a NEP fitted to r²SCAN-D3) cooled 16 melts of about 400 atoms from 1400 K at 0.5 K/ps in LAMMPS. The melts were cooled under 0.1 GPa, which was then released. The densities and neighbours are the potential's, at 300 K, over the 16 that stayed amorphous. The mean coordination counts an atom's neighbours, which lie within 1.18 times the sum of the covalent radii. The neighbours are counted in the same way. The rest are means over small cells, which the potential quenched faster. r²SCAN-D3 in the DFT code relaxed the atoms without spin, in a cell whose volume the potential had set, and HSE06 was run on the result. A gap lies between a cell's highest filled and lowest empty levels at Γ. The gap without tail states leaves about four orbitals per hundred atoms out of each band. The formation energy is from the elements' crystals, with no correction. The quench is many orders of magnitude faster than any real melt's, and the glass has no hydrogen or pores, so a deposited film may be denser or lighter. This composition may crystallise or unmix when it is really melted. In tests r²SCAN-D3 lowered the potential's resting cells by 20 to 75 meV/atom, so the potential's structures are approximate.", "check_against_measurements": {"summary": "This method's density was compared with 44 bulk chalcogenide glasses. It was 5% low on average and 12% low at worst, and a change between any two was off by 4.4% (root mean square). Between like glasses of one series it did no better than keeping the volume of an atom constant. The error follows the composition, for a reason that is unchecked. Ge–As–Se glasses with at most 25% Ge and at least 60% Se were 6 to 10% too light and GeS₂ 12%, while selenides with 33 to 40% Ge were within 2%, glasses with Ga within about 3%, and tellurides 0 to 5% too light. The number density is the same quantity over the known mean mass, so it has the same errors. No deposited film was compared, and nor was any gap, formation energy or coordination number.", "properties": {"density": {"bar": "met", "least_change_taken_as_resolved": "13%"}, "number density": {"bar": "met", "least_change_taken_as_resolved": "13%"}}}, "density_g_per_cm3": {"mean": 5.307, "standard_error": 0.015}, "atoms_per_nm3": {"mean": 30.065, "standard_error": 0.085}, "mean_coordination": {"mean": 2.832, "standard_error": 0.011}, "formation_energy_ev_per_atom": {"mean": 0.054, "standard_error": 0.004}, "r2scan_gap_ev": {"mean": 0.563, "standard_error": 0.049}, "r2scan_gap_without_tail_states_ev": {"mean": 0.984, "standard_error": 0.034}, "hse06_gap_ev": {"mean": 0.843, "standard_error": 0.057}, "hse06_gap_without_tail_states_ev": {"mean": 1.308, "standard_error": 0.043}, "each_glass_density_g_per_cm3": [5.306, 5.333, 5.429, 5.301, 5.444, 5.228, 5.236, 5.314, 5.308, 5.264, 5.272, 5.338, 5.316, 5.259, 5.286, 5.277], "neighbours": {"As": {"As": {"number": 0.339, "distance_angstrom": 2.504}, "Ge": {"number": 1.01, "distance_angstrom": 2.509}, "Te": {"number": 1.693, "distance_angstrom": 2.677}}, "Ge": {"As": {"number": 0.184, "distance_angstrom": 2.509}, "Ge": {"number": 0.294, "distance_angstrom": 2.562}, "Te": {"number": 3.325, "distance_angstrom": 2.707}}, "Te": {"As": {"number": 0.166, "distance_angstrom": 2.677}, "Ge": {"number": 1.799, "distance_angstrom": 2.707}, "Te": {"number": 0.321, "distance_angstrom": 2.897}}}, "small_cells": {"asked": 6, "relaxed": 6, "with_hse06": 6, "whose_relaxation_ended_early": 0, "with_crystalline_order": 0}, "run_times": ["a learned potential's quench at 0.5 K/ps in LAMMPS, 4 melts to a run, 4 runs (400 atoms): 5,600 to 6,013 s each on 4 vCPUs (AMD EPYC).", "a learned potential's quench of 6 small cells in LAMMPS (78 atoms): 194 s on 4 vCPUs (AMD EPYC).", "r²SCAN-D3 relaxation, 6 runs (78 to 81 atoms): 100 to 333 s each on 16 vCPUs (AMD EPYC, Intel Xeon).", "r²SCAN-D3 single point, 6 runs (78 to 81 atoms): 9 to 23 s each on 16 vCPUs (AMD EPYC, Intel Xeon).", "HSE06 single point, 6 runs (78 to 81 atoms): 28 to 55 s each on 16 vCPUs (AMD EPYC, Intel Xeon)."]}